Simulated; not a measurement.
{"formula": "BaHgSe2", "space_group": "Pmc2_1", "property": "point defect", "of": {"defect": "interstitial Se"}, "method": {"name": "HSE06 supercell at one k-point, with the atoms held where r²SCAN+rVV10 left them after a search in PBEsol, and corrected for its size", "program": "VASP 6.6.1, with our DFT code for the band gap and the permittivities, and pydefect 0.10.1 for the correction"}, "notes": ["Charges from +2 to −2 were calculated, in a supercell of 64 atoms whose images lie 11.6 Å apart. There, at one mean-value k-point, away from Γ, VASP relaxed 16 defect structures with PBEsol, and then, with r²SCAN+rVV10, the best at each charge that the defect held. A relaxation stops, often at its first step in the second functional, once it is predicted to gain under 4 meV more in the first or 8 meV in the second, and that gain is counted. One that runs out of steps may have up to 50 meV left. The size correction (after Kumagai and Oba) uses a static permittivity of 13.6 to 16.4 by axis.", "Only its likeliest places were calculated, so a lower one may have been missed. Only the nearest neighbours are listed, so longer bonds may be left out.", "The remaining notes are on the crystal's structure and ground state.", "Without spin–orbit coupling, a narrow gap in r²SCAN+rVV10 of a compound of Sb, Te, Hg or Tl can be too wide as well as too narrow."], "structure": {"cell": {"a": 4.374, "b": 14.906, "c": 7.608}, "sites": [["Ba", "2a", 0, 0.1012, 0], ["Ba", "2a", 0, 0.3916, 0.3201], ["Hg", "2b", 0.5, 0.1433, 0.5066], ["Hg", "2b", 0.5, 0.3515, 0.8395], ["Se", "2a", 0, 0.2263, 0.621], ["Se", "2b", 0.5, 0.0164, 0.2755], ["Se", "2b", 0.5, 0.2603, 0.1116], ["Se", "2b", 0.5, 0.4701, 0.6113]], "relaxed_in": "r²SCAN+rVV10", "starting_structure": "a measured one from the Crystallography Open Database"}, "values": {"host_band_gap_eV": 1.56, "stable_charges": [2, 0], "further_charges_may_be_stable": true, "transition_levels": [{"charges": "+2/0", "above_valence_band_eV": 0.42, "below_conduction_band_eV": 1.14}]}, "ground_state": {"method": "r²SCAN+rVV10", "program": "our DFT code", "energy_above_hull_meV_per_atom": 0, "magnetic_order": "none"}, "notes_on_the_results": {"notes": ["VASP then ran HSE06 on four of the defect's structures and on the perfect cell, with the atoms held. Those are the states that were stable in r²SCAN or might become so, and the hybrid hasn't tested any other charge. The valence-band top is the perfect cell's highest level, moved by r²SCAN's step from its k-point to the true top, and the gap of 1.6 eV is HSE06's by our DFT code. These values leave out spin–orbit coupling, which narrows the ground state's gap by 0.08 eV.", "As the Fermi level rises through the gap, the defect's charge goes from +2 to 0. (+2/0) lies 0.42 eV above the valence-band top and 1.14 eV below the conduction-band bottom. It takes more than one electron at once, but there the charge +1 lies 0.08 eV higher, so near that a negative U isn't shown. No negative state was found to be stable in the gap (though the crossing (0/−2) lies only 0.09 eV inside the conduction band).", "Counting from the valence-band top, the study from r²SCAN+rVV10's energies, in the same gap, has (+2/+1) at 0.37 eV; (+1/0) at 0.43 eV; (0/−2) unsettled at 1.50 eV.", "At a charge of 0, it has 1 Se at 2.36 Å and 1 Hg at 2.70 Å, and one Hg atom has moved 0.9 Å away from it. At a charge of +2, it has 2 Se at 2.39 Å and 1 Hg at 2.78 Å, and one Hg atom has moved 1.7 Å away from it."], "on_the_method": {"known_error": "This sort of defect wasn't checked systematically, but donors' levels deeper than 0.1 eV were 0.3 eV from measured ones on average, and anion vacancies' 0.5 eV."}}, "run_times": {"this_property": ["Our DFT code, r²SCAN single point, 2 runs (16 atoms): 19 s (24 k-points) and 53 s (80 k-points) on 4 vCPUs (AMD EPYC).", "Our DFT code, r²SCAN single point with band energies (16 atoms, 24 k-points, bands at 44 k-points): 22 s on 16 vCPUs (Intel Xeon).", "Our DFT code, r²SCAN single point with band energies, 2 runs (16 atoms, 24 k-points): 22 s (bands at 7 k-points) and 26 s (bands at 8 k-points) on 4 vCPUs (AMD EPYC).", "Our DFT code, HSE06 single point with band energies (16 atoms, 30 k-points, bands at 2 k-points): 3.6 min on 32 vCPUs (Intel Xeon).", "Our DFT code, r²SCAN single point with band energies (16 atoms, 40 k-points, bands at 4 k-points): 28 s on 4 vCPUs (AMD EPYC).", "Our DFT code, r²SCAN DFPT Γ-point phonons, permittivity and Born charges with their ground state (16 atoms, 60 k-points, 180-point k-mesh for the density and further k-points of its own for the field's response): 4.5 min on 16 vCPUs (AMD EPYC).", "pydefect, finite-size charge corrections, 25 runs: 2 to 6 s each on 4 vCPUs, summing to 66 s.", "Its runs, timed or not, include those on the perfect crystal, and the semilocal search for the defect's structures."]}}